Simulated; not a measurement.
{"formula": "FeAuO", "space_group": "Cm", "property": "magnetic ground state among collinear orders", "method": {"name": "r²SCAN", "program": "dft", "known_error": "On oxides and halides that come out as metals without a U in our tests, it told rightly whether a magnet has a net moment or is an antiferromagnet in 25 of 44, and gave moments to 32 of 38 that have no magnetic order. Its competing phases and elements may have used any of our builds. Put on one zero, their energies agreed within 0.13 meV per atom in nine of ten, but about one magnetic run in fifty ended in another state."}, "notes": ["The moments are spins alone, and a site's is that within a sphere whose radius is about 0.4 of its atom's shortest bond.", "A label such as Fe4 counts that element's sites, in the structure's order.", "The values with spin–orbit coupling rest on a further run, with no atom moved and the spins started along c. All the others leave it out.", "Moments that are too large can reverse the polarisation's sign, as they do in iron.", "In our tests r²SCAN made most magnetic metals' net moments too large, a few by over half. A weak moment can be several times too large, and even a large one may not be real.", "Without a U, r²SCAN can turn an insulating oxide or halide with moments into a metal.", "r²SCAN puts the magnetic metals Cr, Fe and Co too low in energy beside many of their compounds, so this crystal's energy above the hull may be too high."], "caution": "Some of these results are doubtful; see the notes after them.", "values": {"magnetic_order": "ferrimagnetic", "kind_of_order_is_decided_in_this_method": true, "net_moment_μB_per_formula_unit": 1.93, "magnetisation_T": 0.53, "site_moments_μB": {"Fe4": 3.37, "Fe2": 3.35, "Fe3": 3.32, "Fe1": -3.27, "Au2": 0.06, "Au4": 0.06, "O2": 0.32, "O4": 0.08, "O3": -0.09, "O1": 0.09}, "spin_polarisation_at_fermi_level_percent": -12, "with_spin_orbit": {"sizes_of_spin_moments_μB": {"Fe": {"from": 3.26, "to": 3.37}, "O": {"from": 0.08, "to": 0.32}}, "net_spin_moment_μB_per_formula_unit": 1.95}, "without_it_on_the_same_k_points": {"sizes_of_spin_moments_μB": {"Fe": {"from": 3.26, "to": 3.37}, "O": {"from": 0.08, "to": 0.32}}, "net_spin_moment_μB_per_formula_unit": 1.95}, "list_of_orders": [{"order": "the ground state's order (spins opposed in 1/3 of the Fe–Fe pairs at 2.98 Å, half at 3.42 Å and half at 3.45 Å)", "energy_meV_per_magnetic_atom": -154}, {"order": "spins opposed in 2/3 of the Fe–Fe pairs at 2.98 Å, half at 3.42 Å and half at 3.45 Å", "energy_meV_per_magnetic_atom": -103}, {"order": "spins opposed in 2/3 of the Fe–Fe pairs at 2.98 Å, all at 3.42 Å and half at 3.45 Å", "energy_meV_per_magnetic_atom": -97}, {"order": "spins opposed in 2/3 of the Fe–Fe pairs at 2.98 Å, none at 3.42 Å and half at 3.45 Å", "energy_meV_per_magnetic_atom": -91}, {"order": "parallel spins", "energy_meV_per_magnetic_atom": 0}]}, "structure": {"cell": {"a": 22.045, "b": 2.975, "c": 5.176, "beta": 93.99}, "sites": [["Fe", "2a", 0.0042, 0, 0.4961], ["Fe", "2a", 0.3666, 0, 0.5966], ["Fe", "2a", 0.5, 0, 0], ["Fe", "2a", 0.8668, 0, 0.129], ["Au", "2a", 0.165, 0, 0.2212], ["Au", "2a", 0.2732, 0, 0.9195], ["Au", "2a", 0.6653, 0, 0.7239], ["Au", "2a", 0.7712, 0, 0.4218], ["O", "2a", 0.0351, 0, 0.1788], ["O", "2a", 0.4141, 0, 0.952], ["O", "2a", 0.5333, 0, 0.6869], ["O", "2a", 0.9188, 0, 0.4673]], "relaxed_in": "r²SCAN", "starting_structure": "a calculated one from the Alexandria database"}, "ground_state": {"method": "r²SCAN", "program": "dft", "energy_above_hull_meV_per_atom": 202}, "notes_on_the_results": {"notes": ["By their coarse meshes of k-points, the list's energies can be several meV off.", "The polarisation is averaged over about 0.1 eV, and is negative since it favours the minority spin.", "The crystal's relaxation began in space group Cm with 6 atoms in the primitive cell, and didn't keep that symmetry.", "Spins are parallel out to 2.84 Å, and opposed in all of the Fe1–Fe3 pairs at 2.96 Å and in none of the Fe1–Fe1 pairs at 2.98 Å.", "This is the lowest state found from 25 collinear starts. The list's distances and energies, per Fe, are from rougher runs with fewer k-points, on one structure close to the final one. With the two compared states relaxed and with the full k-points, this state lies 119 meV per Fe below parallel spins. The list leaves out further states, from −88 up.", "Parallel spins gain 8.7 meV per Fe by a distortion that changes the crystal's symmetry, to which an opposed order led, and the comparison allows for that."]}}